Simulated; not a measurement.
{"formula": "MgZn2Te3", "space_group": "Cc", "property": "point defect", "of": {"defect": "N on Te's site", "site": ["Te", "4a", 0.3681, 0.4094, 0.1139]}, "method": {"name": "r²SCAN+rVV10 supercell at one k-point, searched from several starting structures in PBEsol, corrected for its size, and set against HSE06's band edges", "program": "VASP 6.6.1, with our DFT code for the band edges and the permittivity, and pydefect 0.10.1 for the correction", "known_error": "Twenty-four acceptors' levels were 0.26 eV from measured ones on average, and mostly too deep; formation energies were 0.5 eV off for Schottky and Frenkel pairs, nearly all in halides, and a like calculation of neutral oxygen vacancies was 0.8 eV off."}, "notes": ["The remaining notes are on the crystal's structure and ground state.", "The gap in r²SCAN+rVV10 is typically 20 to 30% too narrow, by our tests.", "With spin–orbit coupling a gap in r²SCAN+rVV10 is usually too narrow, so it needn't be nearer the real one than the gap without."], "caution": "Some of these results are doubtful; see the notes after them.", "structure": {"cell": {"a": 7.594, "b": 13.187, "c": 7.57, "beta": 109.24}, "sites": [["Mg", "4a", 0, 0.0854, 0], ["Zn", "4a", 0.0005, 0.2537, 0.4993], ["Zn", "4a", 0.0011, 0.417, -0.0005], ["Te", "4a", 0.3681, 0.4094, 0.1139], ["Te", "4a", 0.3702, 0.2424, 0.6284], ["Te", "4a", 0.3875, 0.082, 0.1295]], "relaxed_in": "r²SCAN+rVV10", "starting_structure": "a calculated one from the Alexandria database"}, "values": {"host_band_gap_eV": 2.59, "stable_charges": [0, -1], "transition_levels": [{"charges": "0/-1", "above_valence_band_eV": 0.08, "below_conduction_band_eV": 2.51, "kind": "shallow acceptor"}], "formation_energy_with_fermi_level_at_valence_band_top_eV": {"0": 2.46, "-1": 2.54}, "formation_energy_with_fermi_level_in_mid_gap_eV": 1.25, "growth_for_these_energies": {"favours_the_defect": "most", "chemical_potentials_from_elements_at_0_K_eV": {"N": -1.03, "Te": -1.07}, "in_equilibrium_with": ["the phases into which the crystal would decompose, in its place", "N₂ gas at 1000 K and 1 bar", "elemental Zn", "solid ZnTe from the Materials Project"]}}, "ground_state": {"method": "r²SCAN+rVV10", "program": "our DFT code", "energy_above_hull_meV_per_atom": 15, "magnetic_order": "none"}, "notes_on_the_results": {"notes": ["Charges from +1 to −1 were calculated, in a supercell of 48 atoms whose images lie 11.6 Å apart. There, at one mean-value k-point, away from Γ, VASP relaxed twelve defect structures with PBEsol, and then, with r²SCAN+rVV10, the best at each charge that the defect held. A relaxation stops, often at its first step in the second functional, once it is predicted to gain under 4 meV more in the first or 8 meV in the second, and that gain is counted. One that runs out of steps may have up to 50 meV left. The size correction (after Kumagai and Oba) uses a static permittivity of 9.2 to 9.3 by axis. Of three sites it is on the one that is lowest at a charge of −1, by 0.35 and 0.41 eV in PBEsol. Its other charges were started only there, and on another site its levels may differ.", "Aligned by the mean electrostatic potential, HSE06's valence-band top lies 0.27 eV below r²SCAN+rVV10's, and its conduction-band bottom 0.15 eV above r²SCAN+rVV10's, whose gap is 2.17 eV with the supercell's settings. These values leave out spin–orbit coupling, which narrows the ground state's gap by 0.25 eV. Unless it is said below, a deep level stays put while those edges move, so its depth changes by that edge's shift.", "The level (0/−1) is shallow: no deeper state of its hole was found by a search that began in PBEsol, and a hydrogen-like model with a calculated band mass of 0.5 free-electron masses binds it by roughly 0.08 eV.", "At a charge of −1, it has 2 Zn at 1.97 Å and 2 Mg at 2.05 Å, where Te had 2 Zn at 2.64 Å and 2 Mg at 2.77 Å, and 2 Zn atoms have moved 0.7 Å towards the defect's site.", "These energies put the crystal 15 meV per atom above its competing phases of other formulas, which is within the functional's error, so it is taken as level with them, which narrows the chemical potentials' range or fixes them.", "With the Fermi level at the valence-band top, the formation energy is 3.68 eV at a charge of +1. By these runs that charge is never stable, and in a larger cell the defect may not keep it.", "N₂ is taken as no richer than at 1000 K and 1 bar, and all else is at 0 K. With the Fermi level less than 0.05 eV below the conduction-band bottom its energy is below zero, so it would form until it had pushed the Fermi level back.", "Only the nearest neighbours are listed, so longer bonds may be left out. HSE06 often makes so wide a gap too narrow, by a few tenths of an eV or, in the widest, by over 2 eV, so levels may lie further from one edge or both than is given, and one just inside the true gap may be missed. The edges' error also passes into the formation energies of charged states, and of those with a shallow or localised carrier."]}, "run_times": {"this_property": ["Our DFT code, r²SCAN single point, 2 runs (12 atoms): 14 s (3×3×3 k-mesh) and 23 s (5×5×5 k-mesh) on 4 vCPUs.", "Our DFT code, r²SCAN single point with band energies, 3 runs (12 atoms): from 13 s (3×3×3 k-mesh, bands at 5 k-points) to 76 s (4×4×4 k-mesh, bands at 4 k-points) on 4 vCPUs, summing to 1.9 min.", "Our DFT code, HSE06 single point with band energies (12 atoms, 3×3×3 k-mesh, bands at 3 k-points): 2.2 min on 16 vCPUs (AMD EPYC).", "Our DFT code, r²SCAN DFPT Γ-point phonons, permittivity and Born charges with their ground state (12 atoms, 36 k-points, 6×6×6 k-mesh for the density and further k-points of its own for the field's response): 9 s on one H100 GPU.", "pydefect, finite-size charge corrections, 11 runs: 2 s each on 4 vCPUs, summing to 22 s.", "Its runs, timed or not, include those on the perfect crystal, and any on an element, but not those behind its hull of competing phases."]}}